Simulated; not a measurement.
{"formula": "ZnMn2Br6", "space_group": "C2/c", "property": "magnetic ordering temperature, exchange couplings and magnons", "method": {"name": "r²SCAN+U+rVV10 (U = 1.7 eV on Mn) fit to collinear orders' energies, with a classical Monte Carlo", "program": "The DFT code and UppASD 6.0.2", "known_error": "On oxides and fluorides with a U it was mostly too low, and came within a quarter of the measured ordering temperature for 7 of 9 in our first test but only 1 of 11 in a second, where it gave 0.1 to 2 times the measured one, and it was far too high for a ferromagnetic iodide."}, "notes": ["The couplings are from the energies of collinear orders, with the relaxed crystal held. 21 runs were made, in cells of up to 36 atoms. The k-meshes have 12 to 24 points.", "The Curie–Weiss temperature is much rougher than an ordering temperature, and can have the wrong sign where couplings compete.", "With the same couplings, quantum spins S would have mean-field and Curie–Weiss temperatures (S + 1)/S times as large as these classical ones.", "With a U the couplings and magnons may still be too strong. Classical spins order too low, which can hide that in the temperature.", "The remaining notes are on the crystal's structure and ground state.", "In our tests on five chlorides and bromides, the gap in r²SCAN with a U was up to 1.5 eV too narrow.", "r²SCAN+U+rVV10 can choose the wrong magnetic order, or give one to a crystal that really has none."], "caution": "Some of these results are doubtful; see the notes after them.", "structure": {"cell": {"a": 15.673, "b": 12.014, "c": 6.591, "beta": 126.46}, "sites": [["Zn", "4e", 0, 0.1848, 0.25], ["Mn", "8f", 0.2324, 0.417, 0.4786], ["Br", "8f", 0.1307, 0.0809, 0.6356], ["Br", "8f", 0.121, 0.2471, 0.1602], ["Br", "8f", 0.132, 0.4169, 0.6721]], "relaxed_in": "r²SCAN+U+rVV10 (U = 1.7 eV on Mn)", "starting_structure": "a calculated one from the Alexandria database"}, "values": {"neel_temperature_K": null}, "ground_state": {"method": "r²SCAN+U+rVV10", "program": "dft", "energy_above_hull_meV_per_atom": 68, "magnetic_order": "antiferromagnetic"}, "notes_on_the_results": {"notes": ["The fit is too poor for any of the figures below to be given as a value. Such a misfit comes from couplings of more than two spins, from orbitals that are filled differently in different orders, or from longer couplings than could be fitted.", "They are fitted to E = −Σ J e·e over pairs of unit vectors, so a positive J favours parallel spins. There are 7 couplings, out to 6.9 Å, which take in those of longer bonds. Of the couplings, 3 are too small to tell from none, and taken as none. The fit has no separate term for one bond within that reach, at 6.89 Å, so its coupling is either missing or taken in by others. The fit misses the energies by 0.31 meV per spin, where those energies span 3.7 meV per spin. The spins are Mn 5.0 μB, by the orders' net moments.", "The chief couplings in meV, each with the first atom's number of such neighbours and how their spins lie: Mn–Mn −1.24 (2 at 3.85 Å, opposed), −0.50 (1 at 4.04 Å, opposed), −0.33 (1 at 6.01 Å, opposed), −0.22 (2 at 6.89 Å, parallel).", "All of one atom's couplings add up to: Mn +2.87 meV. In such a sum each counts as positive where it favours this order. In the model, parallel spins lie 3.3 meV per spin above this order, with the structure held.", "Cooled in UppASD, the model ends in a spiral or canted state, under 0.01 meV per spin below this order. That gain is only 0.1% of the cooled state's energy. In that state the Mn–Mn pairs at 4.04 Å that are opposed in this order have a mean cosine of −0.72, and the Mn–Mn pairs at 6.89 Å that are parallel in this order have a mean cosine of +0.62. That is so near to this order that it counts as the same.", "In a classical Monte Carlo (UppASD) it orders at 1.6 K, against 11 K in mean field. The Curie–Weiss temperature is −14 K for these classical spins.", "Magnons, by UppASD's linear spin-wave theory without anisotropy: their band is 1.3 meV wide, and long waves travel at 0.46 km/s in the fastest direction. The long waves' speed in the slowest direction couldn't be settled.", "The remaining notes are on the crystal's structure and ground state.", "The crystal's relaxation moved far from the starting structure."]}, "run_times": {"this_property": ["r²SCAN+U+rVV10 single point, 21 runs (spin-polarised): from 9 s (18 atoms, 24 k-points) to 57 s (36 atoms, 12 k-points) on 16 vCPUs, summing to 7.4 min.", "UppASD, classical Heisenberg Monte Carlo temperature scan with the model's ground state and spin waves (8 spins and 24 couplings per cell, supercells of some thousands of spins): 48 s on 16 vCPUs (AMD EPYC).", "Together these used 2.2 vCPU-hours."]}}